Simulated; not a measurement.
{"formula": "HgCd3Te4", "space_group": "I-42m", "property": "point defect", "of": {"defect": "N on Te's site"}, "method": {"name": "r²SCAN+rVV10 supercell at one k-point, searched from several starting structures in PBEsol, corrected for its size, and set against HSE06's band edges", "program": "VASP 6.6.1, with our DFT code for the band edges and the permittivity, and pydefect 0.10.1 for the correction", "known_error": "Twenty-four acceptors' levels were 0.26 eV from measured ones on average, and mostly too deep; formation energies were 0.5 eV off for Schottky and Frenkel pairs, nearly all in halides, and a like calculation of neutral oxygen vacancies was 0.8 eV off."}, "notes": ["Charges from +3 to −1 were calculated, in a supercell of 48 atoms whose images lie 12.2 Å apart. There, at one mean-value k-point, away from Γ, VASP relaxed 13 defect structures with PBEsol, and then, with r²SCAN+rVV10, the best at each charge that the defect held. A relaxation stops, often at its first step in the second functional, once it is predicted to gain under 4 meV more in the first or 8 meV in the second, and that gain is counted. One that runs out of steps may have up to 50 meV left. The size correction (after Kumagai and Oba) uses a static permittivity of 12.9.", "Only the nearest neighbours are listed, so longer bonds may be left out.", "The remaining notes are on the crystal's structure and ground state.", "Without spin–orbit coupling, a narrow gap in r²SCAN+rVV10 of a compound of Sb, Te, Hg or Tl can be too wide as well as too narrow.", "With spin–orbit coupling a gap in r²SCAN+rVV10 is usually too narrow, so it needn't be nearer the real one than the gap without."], "caution": "Some of these results are doubtful; see the notes after them.", "values": {"stable_charges": null, "transition_levels": null, "formation_energy_with_fermi_level_at_valence_band_top_eV": null, "formation_energy_with_fermi_level_in_mid_gap_eV": null}, "structure": {"cell": {"a": 6.518, "c": 13.042}, "sites": [["Hg", "2a", 0, 0, 0], ["Cd", "2b", 0, 0, 0.5], ["Cd", "4d", 0, 0.5, 0.25], ["Te", "8i", 0.2494, 0.2494, 0.3747]], "relaxed_in": "r²SCAN+rVV10", "starting_structure": "a calculated one from the Alexandria database"}, "ground_state": {"method": "r²SCAN+rVV10", "program": "our DFT code", "energy_above_hull_meV_per_atom": 3, "magnetic_order": "none"}, "notes_on_the_results": {"notes": ["The band edges are HSE06's, by our DFT code, 1.1 eV apart. Aligned by the mean electrostatic potential, HSE06's valence-band top lies 0.21 eV below r²SCAN+rVV10's, and its conduction-band bottom 0.20 eV above r²SCAN+rVV10's, whose gap is 0.73 eV with the supercell's settings. These values leave out spin–orbit coupling, which narrows the ground state's gap by 0.25 eV. Unless it is said below, a deep level stays put while those edges move, so its depth changes by that edge's shift.", "The defect's levels aren't settled, since at a charge of +3 the whole cell rearranged. Started from the same rearrangement, the perfect supercell gains nothing that matters in PBEsol, so the rearrangement is the defect's own, and reaches too far for this cell.", "The study goes on without counting those runs of the defect, so none of the numbers below is settled. That leaves no calculated state at a charge of +3, though one there may be stable. It may lie far lower, so any formation energy below may be far too high, and any charge beyond those that were calculated is a guess. As the Fermi level rises through the gap, the defect's charge goes from 0 to −1. (0/−1) is shallow: no deeper state of its hole was found, and a hydrogen-like model with a calculated band mass of 0.51 free-electron masses binds it by roughly 0.042 eV.", "At a charge of −1, it has 3 Cd at 2.20 Å and 1 Hg at 2.21 Å, where Te had 3 Cd at 2.82 Å and 1 Hg at 2.83 Å, and one Hg atom has moved 0.7 Å towards the defect's site.", "Formation energy, not settled: 3.68 eV with the Fermi level in mid-gap (4.21 eV at the valence-band top and 3.11 eV at the conduction-band bottom), under the conditions of growth that favour the defect most, with chemical potentials, counted from the elements at 0 K, of −1.03 eV for N and −0.32 eV for Te, in equilibrium with elemental Hg, N₂ gas at 1000 K and 1 bar and solid CdTe from the Materials Project. These energies put the crystal 3 meV per atom above its competing phases of other formulas, which is within the functional's error, so it is taken as level with them, which narrows the chemical potentials' range or fixes them.", "At a charge of +3 at least one starting structure didn't settle, or rearranged the whole cell, and is left out.", "These further numbers aren't settled. A state at a charge of +3 isn't counted, since the whole cell rearranged. If it is counted, then by r²SCAN+rVV10's own states, at +3, +2, +1, 0 and −1, the uncounted state at a charge of +3 misses being stable by 0.79 eV.", "Another form of this crystal is 1 meV per atom lower, so this one may be unstable to a distortion that this supercell can't hold."]}, "run_times": {"this_property": ["Our DFT code, r²SCAN single point, 2 runs (8 atoms): 5 s (32 k-points) and 15 s (147 k-points) on 4 vCPUs (Intel Xeon 6975P-C).", "Our DFT code, r²SCAN single point with band energies, 3 runs (8 atoms, 75 k-points): from 7 s (bands at 4 k-points) to 22 s (bands at 61 k-points) on 4 vCPUs (AMD EPYC), summing to 49 s.", "Our DFT code, HSE06 single point (8 atoms, 75 k-points): 80 s on 16 vCPUs (Intel Xeon).", "Our DFT code, r²SCAN DFPT Γ-point phonons, permittivity and Born charges with their ground state (8 atoms, 147 k-points, further k-points of its own for the field's response): 69 s on 16 vCPUs (AMD EPYC).", "pydefect, finite-size charge corrections, 17 runs: 2 to 3 s each on 4 vCPUs, summing to 35 s.", "Its runs, timed or not, include those on the perfect crystal, and any on an element, but not those behind its hull of competing phases."]}}